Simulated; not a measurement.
{"formula": "CrTa2O6", "space_group": "C2/m", "property": "electric field gradients and quadrupole couplings", "method": {"name": "r²SCAN+U (U = 1 eV on Cr)", "program": "dft", "known_error": "In our tests on 74 crystals, none a known magnet or with a U, 83 quadrupole couplings lay typically 10% from the measured ones, but small ones can be far off, and in four salts with nearly degenerate d orbitals Fe's Mössbauer splittings were mostly 1.6 to 3 times too large."}, "notes": ["The gradients are for atoms at rest. Vzz is the tensor's principal value of largest size. A coupling is the size of eQVzz/h, for the isotope's tabulated quadrupole moment Q (Stone, IAEA, INDC(NDS)-0833, 2021). A site's number counts its element's sites in the structure's order.", "Spin–orbit coupling is left out, which can move the gradients at and beside Ta. In our tests it moved some heavy elements' by next to nothing, and Bi's in Bi₂Se₃ by over half.", "The gradients are those of the magnetic state, whose order, uneven filling of the orbitals or slight distortion can give a site a gradient or an asymmetry that the structure's symmetry forbids. Where it makes a site's atoms differ, the largest is given. An NQR line leaves out the hyperfine field of that order, which would split it.", "The remaining notes are on the crystal's structure and ground state.", "In our tests on oxides, the gap in r²SCAN with a U missed measured ones by 0.5 eV on average, and was about as often too wide as too narrow.", "r²SCAN+U can choose the wrong magnetic order, or give one to a crystal that really has none."], "caution": "Some of these results are doubtful; see the notes after them.", "values": {"sites": {"Cr": {"Vzz_1e21_V_per_m2": 4.63, "asymmetry": 0.56, "isotope": "53Cr", "quadrupole_coupling_size_MHz": 16.8, "highest_NQR_line_MHz": 8.83}, "Ta": {"Vzz_1e21_V_per_m2": -16.9, "asymmetry": 0.89, "isotope": "181Ta", "quadrupole_coupling_size_MHz": 1292, "highest_NQR_line_MHz": 253}, "O1": {"Vzz_1e21_V_per_m2": 1.51, "asymmetry": 0.0, "Vzz_axis": "along c (towards a neighbouring Cr)", "isotope": "17O", "quadrupole_coupling_size_MHz": 0.935, "highest_NQR_line_MHz": 0.281}, "O2": {"Vzz_1e21_V_per_m2": -4.23, "asymmetry": 0.58, "Vzz_axis": "at 85° to its shortest bond (to Ta)", "isotope": "17O", "quadrupole_coupling_size_MHz": 2.62, "highest_NQR_line_MHz": 0.741}, "O3": {"Vzz_1e21_V_per_m2": -3.31, "asymmetry": 0.98, "isotope": "17O", "quadrupole_coupling_size_MHz": 2.05, "highest_NQR_line_MHz": 0.543}}}, "structure": {"cell": {"a": 9.839, "b": 3.787, "c": 6.642, "beta": 115.02}, "sites": [["Cr", "2a", 0, 0, 0], ["Ta", "4i", 0.1823, 0, 0.6421], ["O", "4i", 0.014, 0, 0.7052], ["O", "4i", 0.3023, 0, 0.431], ["O", "4i", 0.3466, 0, 0.9045]], "relaxed_in": "r²SCAN+U (U = 1 eV on Cr)", "starting_structure": "a calculated one from the Alexandria database"}, "ground_state": {"method": "r²SCAN+U", "program": "dft", "energy_above_hull_meV_per_atom": 72, "magnetic_order": "antiferromagnetic"}, "notes_on_the_results": {"notes": ["By Löwdin's projections, O1's p orbital along the axis of Vzz holds 1.65 electrons, and the two across it 1.67 each on average; O2's p orbital along the axis of Vzz holds 1.74 electrons, and the two across it 1.63 each on average; O3's p orbital along the axis of Vzz holds 1.65 electrons, and the two across it 1.63 each on average. These counts move charge from anions to cations, so they compare only between sites with like neighbours, and to about 0.03 electron. In our tests an imbalance of under 0.2 electron followed the gradient poorly.", "Where the asymmetry is near 1, Vzz's sign and axis say little.", "The remaining notes are on the crystal's structure and ground state.", "Another structure of this formula, one from the Materials Project in space group P-1, lies 50 meV per atom below the crystal.", "Another structure of this formula, one from the Materials Project in space group P4_2/mnm, lies 46 meV per atom below the crystal.", "The lowest calculated mixture of competing phases rests on the fitted energy of Cr, with which that metal's compounds are usually off by 0.1 eV for each of its atoms, and seldom by over 0.3. Alloys and other metal-rich compounds of Cr are left out in r²SCAN+U, and one of them might lower the mixture.", "The electrons with a U may settle in several states, and this is the lowest that a search found in this cell."]}, "run_times": {"this_property": ["r²SCAN+U single point with electric field gradients (18 atoms, 200 k-points, spin-polarised): 21 s on 16 vCPUs (Intel Xeon).", "r²SCAN+U single point (18 atoms, 200 k-points, spin-polarised): 35 s on 16 vCPUs (Intel Xeon).", "Together these used 15 vCPU-minutes."]}}